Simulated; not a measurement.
{"formula": "Ru2Si3", "space_group": "Pbcn", "property": "relaxed structure and ground state", "method": {"name": "r²SCAN", "program": "dft", "in_general": "The crystal is relaxed with density functional theory in a plane-wave PAW code, using r²SCAN, a meta-GGA functional, with spin. DFT starts from a learned potential's guess (PET-MAD or PET-OMat) where that lies near the starting structure, and from the starting structure too where the guess goes far. A few collinear magnetic orders are tried wherever a moment survives, and the relaxation keeps the starting symmetry unless such an order lowers it. All this is at 0 K, for perfectly ordered crystals, without zero-point energy, spin–orbit coupling, a Hubbard U or long-range dispersion forces."}, "structure": {"cell": {"a": 11.084, "b": 8.946, "c": 5.536}, "sites": [["Ru", "4c", 0, 0.0399, 0.25], ["Ru", "4c", 0, 0.5761, 0.25], ["Ru", "8d", 0.2456, 0.1877, 0.2372], ["Si", "8d", 0.0739, 0.2062, 0.9428], ["Si", "8d", 0.1328, 0.3972, 0.3964], ["Si", "8d", 0.1792, 0.0631, 0.5869]], "relaxed_in": "r²SCAN", "starting_structure": "a calculated one from the Materials Project", "before_relaxation": {"space_group": "Pbcn", "cell": {"a": 11.091, "b": 8.951, "c": 5.543}, "sites": [["Ru", "4c", 0, 0.0399, 0.25], ["Ru", "4c", 0, 0.5762, 0.25], ["Ru", "8d", 0.2456, 0.1878, 0.2369], ["Si", "8d", 0.0741, 0.2056, 0.9418], ["Si", "8d", 0.1321, 0.3962, 0.3963], ["Si", "8d", 0.1797, 0.0628, 0.5868]]}}, "values": {"volume_Å3_per_atom": 13.72, "density_g_per_cm3": 6.93, "formation_energy_eV_per_atom": -0.623, "cohesive_energy_eV_per_atom": 5.94, "band_gap_eV": 0.66, "least_direct_gap_eV": 0.66, "magnetic_order": "none"}, "notes_on_the_results": {"notes": ["Relaxed Ru₂Si₃: space group Pbcn, 40 atoms in the primitive cell, 13.72 Å³ per atom, 6.93 g/cm³", "Neighbours: Ru1 has 8 Si at 2.37 to 2.73 Å and 4 Ru (2 at 2.86 and 2 at 3.03 Å). Ru2 has 6 Si (2 at 2.32, 2 at 2.37 and 2 at 2.46 Å) and 4 Ru (2 at 2.99 and 2 at 3.08 Å). Ru3 has 8 Si (7 at 2.35 to 2.52 and 1 at 3.06 Å) and 4 Ru (3 at 2.99 and 1 at 3.03 Å). Si1 has 5 Ru at 2.37 to 2.58 Å and 3 Si (1 at 2.62, 1 at 2.69 and 1 at 2.79 Å). Si2 has 5 Ru (4 at 2.32 to 2.46 and 1 at 3.06 Å) and 3 Si (1 at 2.72, 1 at 2.77 and 1 at 2.99 Å). Si3 has 5 Ru at 2.35 to 2.73 Å and 4 Si at 2.62 to 2.79 Å.", "Formation energy: −0.623 eV per atom, from hcp Ru (space group P6_3/mmc) and Si (space group Fd-3m).", "Cohesive energy: 5.94 eV per atom, from free atoms. The elements' own are Ru 6.30, Si 4.67. The calculated values leave out spin–orbit coupling, which lowers the cohesive energy of this crystal by 0.09 eV per atom, to 5.85. That estimate has only the changes in the elements' own cohesive energies.", "Magnetism: no moments survive from a start with parallel spins.", "Band gap (r²SCAN): 0.66 eV, direct, at Γ."]}, "run_times": {"this_calculation": ["The learned potential PET-MAD, first guess at the structure, which DFT may not use (40 atoms): 13 s on 4 vCPUs (AMD EPYC).", "r²SCAN single point (40 atoms, 16 k-points, spin-polarised): 30 s on 4 vCPUs (AMD EPYC).", "r²SCAN single point, 2 runs (40 atoms): 12 s (90 k-points) and 15 s (96 k-points) on 16 vCPUs (AMD EPYC).", "r²SCAN relaxation (40 atoms, 32 k-points, 5 steps): 21 s on 16 vCPUs (AMD EPYC).", "r²SCAN single point with band energies, 2 runs (40 atoms, 54 k-points): 16 s (bands at 4 k-points) and 42 s (bands at 69 k-points) on 16 vCPUs (AMD EPYC).", "Together these used 31 vCPU-minutes."]}}